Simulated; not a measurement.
{"formula": "La2CuIrO6", "space_group": "P-1", "property": "magnetic moments under pressure", "method": {"name": "r²SCAN, from cells of slightly less and more volume with the shape and atoms relaxed, at 0 K", "program": "dft", "known_error": "In our tests of r²SCAN on three strongly magnetic metals, the net moment's fall with pressure was within 12% of the measured one in two of them, but three times too small in YFe₂, and in 29 crystals whose d ln m/d ln V was 1 or more, another meta-GGA found no magnetic order in half, and typically differed by a factor of two in the rest."}, "notes": ["The values leave out spin–orbit coupling.", "The remaining notes are on the crystal's structure and ground state.", "r²SCAN binds monovalent Cu in oxides too weakly against divalent Cu and the metal, by about 0.1 eV for each Cu atom in our test against measurement. So it makes Cu₂O unstable against CuO and Cu, though the real one is stable.", "Without a U, r²SCAN can turn an insulating oxide or halide with moments into a metal.", "The magnetic orders were compared without spin–orbit coupling, which is strong on Ir, and can change which is lowest.", "r²SCAN can give a metal moments that are too large, or that the real one lacks, and can choose the wrong order."], "caution": "Some of these results are doubtful; see the notes after them.", "values": {"log_moment_slope_with_log_volume": null, "hydrostatic_bulk_modulus_GPa": null}, "structure": {"cell": {"a": 5.586, "b": 5.826, "c": 7.729, "alpha": 90.16, "beta": 90.07, "gamma": 91.72}, "sites": [["La", "2i", 0.0108, 0.4355, 0.2503], ["La", "2i", 0.4833, 0.937, 0.2507], ["Cu", "1a", 0, 0, 0], ["Cu", "1h", 0.5, 0.5, 0.5], ["Ir", "1b", 0, 0, 0.5], ["Ir", "1e", 0.5, 0.5, 0], ["O", "2i", 0.0918, 0.9815, 0.7523], ["O", "2i", 0.1815, 0.7157, 0.4513], ["O", "2i", 0.2098, 0.6883, 0.045], ["O", "2i", 0.3016, 0.196, 0.4546], ["O", "2i", 0.3074, 0.2089, 0.0495], ["O", "2i", 0.4088, 0.4778, 0.7469]], "relaxed_in": "r²SCAN", "starting_structure": "a calculated one from the Open Quantum Materials Database"}, "ground_state": {"method": "r²SCAN", "program": "dft", "energy_above_hull_meV_per_atom": 22, "magnetic_order": "ferromagnetic"}, "notes_on_the_results": {"notes": ["Under pressure the cell's shape doesn't follow smoothly, so the numbers that follow may be far off, and don't count as results. With 2% less and more volume (steps of 0.02 in ln V), and the shape and atoms relaxed, in the same magnetic order, the pressure changes by +5.58 and −2.82 GPa, which is a bulk modulus of 210 GPa. Each 1% of volume changes a by 0.18%, b by 0.96% and c by −0.19%, and the angles too. The integral of the spin density's size, which is 0.21 μB per atom, changes by +0.15% when squeezed and by −0.21% when stretched, so d ln m/d ln V is −0.09. The net moment doesn't change.", "The remaining notes are on the crystal's structure and ground state.", "Another structure of this formula, one built by analogy with a form of La₂CuSnO₆, in space group P2_1/m, lies 6 meV per atom below the crystal."]}, "run_times": {"this_property": ["r²SCAN relaxation in a fixed cell, 11 runs (20 atoms, 350 k-points, spin-polarised): from 2.0 min (4 steps) to 11 min (5 steps) on 16 vCPUs, summing to 47 min."]}}